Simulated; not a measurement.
{"formula": "WIr", "space_group": "P4/mmm", "property": "orbital make-up of the electronic states", "method": {"name": "r²SCAN, with Löwdin's projections of the states", "program": "our DFT code", "known_error": "In our tests on 61 crystals, our DFT code and VASP agreed within 0.05 eV on a centre and 1 point on a share nine times in ten, but another choice of orbitals often changes a share by 10 to 60% of itself, and typically moves a centre by 0.1 eV, or by 0.3 for an early metal's d and 0.7 for a metal's p."}, "notes": ["Our DFT code projects the states on free atoms' orbitals, made orthogonal by Löwdin's method, and our own script averages over energy, so counts and shares are approximate.", "A shell's centre is the mean energy of the middle 80% of its filled states, over all its element's atoms, and its marks are the means around their 10% and 90% points. Its count includes its share of the bonds, so a formally empty shell has one too.", "Energies are from the Fermi level, and states are counted down to −12 eV, or −17 for W 5d. A shell may have gaps between its marks, so its centre is a mean and needn't be a level. Weight in a distant band can pull a mark far out, and the centre too.", "Densities of states are of both spins, and are converged to about 5%, except beside narrow peaks and in dips. Those at the Fermi level are averaged over about 0.1 eV, so beside a steep edge they take in its tail.", "The rest of the states lies in shells that aren't named, such as most elements' outer s, or in no orbital, as between the atoms. Most metals' empty p shells aren't projected on, so their neighbours' counts and shares take in part of that weight.", "These states are calculated without spin–orbit coupling, which would split Ir 5d and W 5d."], "structure": {"cell": {"a": 2.759, "c": 3.909}, "sites": [["W", "1a", 0, 0, 0], ["Ir", "1d", 0.5, 0.5, 0.5]], "relaxed_in": "r²SCAN", "starting_structure": "a calculated one from the Alexandria database"}, "values": {"filled_shells": {"W 5d": {"electrons_per_atom": 4.9, "centre_eV": -3.32, "lower_mark_eV": -6.4, "upper_mark_eV": -0.8}, "Ir 5d": {"electrons_per_atom": 7.8, "centre_eV": -3.75, "lower_mark_eV": -6.2, "upper_mark_eV": -1.2}}, "states_at_the_fermi_level_per_eV_per_atom": 0.4, "mean_states_per_eV_per_atom_in_ranges_from_the_fermi_level": {"−1.5 to 0 eV": 0.77, "−0.3 to 0 eV": 0.45, "0 to 0.3 eV": 0.37, "0 to 1.5 eV": 0.63}, "shares_at_the_fermi_level_percent": {"W 5d": 58, "Ir 5d": 33, "the rest": 9}, "states_at_the_fermi_level_per_eV_per_atom_of_its_element": {"W 5d": 0.46, "Ir 5d": 0.26}}, "ground_state": {"method": "r²SCAN", "program": "our DFT code", "energy_above_hull_meV_per_atom": 6, "magnetic_order": "none"}, "notes_on_the_results": {"notes": ["Within 1.5 eV of the Fermi level the density of states, per eV and atom and averaged over about 0.1 eV, is highest (1.00) at the lower end of that range. Within 1.5 eV of the Fermi level it is lowest (0.36) at +0.25 eV.", "The remaining notes are on the crystal's structure and ground state.", "The crystal lies 6 meV per atom above another structure of this formula, a measured one (COD 1523681) in space group Pmma."]}, "run_times": {"this_property": ["Our DFT code, r²SCAN single point with density of states (2 atoms, 1,521 k-points, 9,792-point k-mesh for the density of states): 12 s on 4 vCPUs (AMD EPYC)."]}}